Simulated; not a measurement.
{"formula": "Y3Au2In2", "space_group": "Cmmm", "property": "Bader charges", "method": {"name": "r²SCAN, with Bader's analysis of the density", "program": "our DFT code", "known_error": "In our tests on over 100 crystals, our DFT code's and VASP's mean charges of an element differed by 0.01 e in the median, and by about 0.3 e at most, in perchlorates, where our DFT code's match a calculation with all the electrons."}, "notes": ["Sites are numbered by element in the order of the structure's list, and are given only where an element's atoms differ by 0.05 e or more.", "A Bader charge is not an oxidation state: in a salt it's usually smaller, and in an alloy it also counts how the atoms share the space.", "Our own script averages the atoms' charges, and gives any maximum of the density on a bond between two like atoms of a non-metal or metalloid to those atoms.", "Electrons between the atoms, as in an electride, count as an atom's unless the density has a maximum there.", "The values leave out spin–orbit coupling.", "The remaining notes are on the crystal's structure and ground state.", "r²SCAN can give a metal moments that are too large, or that the real one lacks, and can choose the wrong order."], "values": {"mean_charges_e": {"Y": 1.57, "Au": -1.27, "In": -1.09}, "charges_of_unlike_sites_e": {"Y1": 1.34, "Y2": 1.68}, "mean_basin_volumes_Å3": {"Y": 17.3, "Au": 26.1, "In": 33.2}}, "structure": {"cell": {"a": 4.415, "b": 21.985, "c": 3.516}, "sites": [["Y", "2a", 0, 0, 0], ["Y", "4i", 0, 0.165, 0], ["Au", "4j", 0, 0.2885, 0.5], ["In", "4j", 0, 0.42, 0.5]], "relaxed_in": "r²SCAN", "starting_structure": "a calculated one from the Alexandria database"}, "ground_state": {"method": "r²SCAN", "program": "our DFT code", "energy_above_hull_meV_per_atom": 61, "magnetic_order": "antiferromagnetic"}, "run_times": {"this_property": ["Our DFT code, r²SCAN single point with Bader charges (14 atoms, 280 k-points, spin-polarised): 68 s on 16 vCPUs (AMD EPYC)."]}}